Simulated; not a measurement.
{"formula": "FeNi4Ir", "space_group": "Cmmm", "property": "magnetic ground state among collinear orders", "method": {"name": "r²SCAN", "program": "dft", "known_error": "On metals of V to Ni other than oxides and halides in our tests, it told rightly whether a magnet has a net moment or is an antiferromagnet in 82 of 96, made strong magnets' net moments 14% too large on average, and gave moments to 13 of 22 that have no magnetic order. Its competing phases and elements may have used any of our builds. Put on one zero, their energies agreed within 0.13 meV per atom in nine of ten, but about one magnetic run in fifty ended in another state."}, "notes": ["The moments are spins alone, and a site's is that within a sphere whose radius is about 0.4 of its atom's shortest bond.", "A label such as Ni1 counts that element's sites, in the structure's order.", "The values with spin–orbit coupling rest on a further run, with no atom moved and the spins started along c. All the others leave it out.", "Moments that are too large can reverse the polarisation's sign, as they do in iron.", "r²SCAN puts the magnetic metals Cr, Fe and Co too low in energy beside many of their compounds, so one that has been made can seem unstable, most of all where that element is among its competing phases.", "In our tests r²SCAN made most magnetic metals' net moments too large, a few by over half. A weak moment can be several times too large, and even a large one may not be real."], "caution": "Some of these results are doubtful; see the notes after them.", "values": {"magnetic_order": "ferromagnetic", "kind_of_order_is_decided_in_this_method": true, "net_moment_μB_per_formula_unit": 6.73, "magnetisation_T": 1.14, "site_moments_μB": {"Fe": 3.18, "Ni1": 0.8, "Ni2": 0.82, "Ir": 0.67}, "spin_polarisation_at_fermi_level_percent": -41, "with_spin_orbit": {"sizes_of_spin_moments_μB": {"Fe": 3.17, "Ni": 0.81, "Ir": 0.66}, "net_spin_moment_μB_per_formula_unit": 6.74}, "without_it_on_the_same_k_points": {"sizes_of_spin_moments_μB": {"Fe": 3.19, "Ni": 0.82, "Ir": 0.69}, "net_spin_moment_μB_per_formula_unit": 6.8}, "list_of_orders": [{"order": "parallel spins", "energy_meV_per_magnetic_atom": 0}, {"order": "spins opposed in 1/4 of the Fe–Fe pairs at 3.59 Å and none at 5.64 Å", "energy_meV_per_magnetic_atom": 43}, {"order": "spins opposed in half of the Fe–Fe pairs at 3.59 Å and all at 5.64 Å", "energy_meV_per_magnetic_atom": 56}, {"order": "spins opposed in none of the Fe–Fe pairs at 3.59 Å and all at 5.64 Å", "energy_meV_per_magnetic_atom": 69}, {"order": "spins opposed in all of the Fe–Fe pairs at 3.59 Å and half at 5.64 Å", "energy_meV_per_magnetic_atom": 88}]}, "structure": {"cell": {"a": 3.593, "b": 10.696, "c": 3.593}, "sites": [["Fe", "2a", 0, 0, 0], ["Ni", "4i", 0, 0.3299, 0], ["Ni", "4j", 0, 0.1707, 0.5], ["Ir", "2c", 0.5, 0, 0.5]], "relaxed_in": "r²SCAN", "starting_structure": "a calculated one from the Alexandria database"}, "ground_state": {"method": "r²SCAN", "program": "dft", "energy_above_hull_meV_per_atom": 27}, "notes_on_the_results": {"notes": ["By their coarse meshes of k-points, the list's energies can be several meV off.", "The polarisation is averaged over about 0.1 eV, and is negative since it favours the minority spin.", "This is the lowest state found from nine collinear starts. The list's distances and energies, per Fe or Ni atom, are from rougher runs with fewer k-points, on the structure relaxed from parallel spins. With the two compared states relaxed and with the full k-points, the best other state of short period (spins opposed in half of the pairs at 3.59 Å and all at 5.64 Å) lies 55 meV per Fe or Ni atom higher. An order that turns over less often, as with two layers up and two down, or unevenly, as with one spin in four, lies closer to parallel spins, at +43 meV per Fe or Ni atom in the rougher runs, but isn't counted as the best other state. The list leaves out further states, from +72 up."]}}